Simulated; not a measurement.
{"formula": "Ta2VMo6", "space_group": "C2/m", "property": "plasma frequency and Fermi velocity", "method": {"name": "r²SCAN", "program": "The DFT code and BoltzTraP2 26.3.1", "known_error": "In our tests on 28 metals, its plasma frequencies missed the measured ones by 13% in the median and were mostly too high, most of all in the magnets Fe and FeSn, at 1.7 and 2.6 times the measured."}, "notes": ["The sums over the Fermi surface are at 300 K, without spin–orbit coupling. The plasma frequency is Drude's, unscreened. All electrons are taken to have one mean free path λ, which isn't calculated. Correlations that make electrons heavier are left out."], "caution": "Some of these results are doubtful; see the notes after them.", "values": {"plasma_frequency_eV": 6.0, "rms_fermi_velocity_1e5_m_per_s": 6.95, "resistivity_times_mean_free_path_1e-16_ohm_m2": 10.2, "lowest_plasma_frequency_eV": 5.75, "highest_plasma_frequency_eV": 6.43, "resistivity_times_mean_free_path_along_best_axis_1e-16_ohm_m2": 9.01, "resistivity_times_mean_free_path_along_worst_axis_1e-16_ohm_m2": 11.1}, "structure": {"cell": {"a": 13.077, "b": 4.461, "c": 5.24, "beta": 111.29}, "sites": [["Ta", "4i", 0.1127, 0, 0.5599], ["V", "2a", 0, 0, 0], ["Mo", "4i", 0.2216, 0, 0.1172], ["Mo", "4i", 0.3346, 0, 0.6739], ["Mo", "4i", 0.4464, 0, 0.2208]], "relaxed_in": "r²SCAN", "starting_structure": "a calculated one from the Alexandria database"}, "ground_state": {"method": "r²SCAN", "program": "dft", "energy_above_hull_meV_per_atom": 53, "magnetic_order": "none"}, "notes_on_the_results": {"notes": ["The plasma frequency is 6.43 eV at 21° from [101], 5.80 at 23° from c and 5.75 along b, with a root mean square of 6.00. On their own k-mesh, these sums have 0.45 states per eV and atom at the Fermi level.", "The resistivity times λ is 9.01 × 10⁻¹⁶ Ω m² at 30° from [101], 10.8 at 18° from [10−1] and 11.1 along b, with a harmonic mean of 10.2.", "A check of the slopes at some points suggests that the interpolation makes the plasma frequency about 4% too low."]}, "run_times": {"this_property": ["r²SCAN single point with band energies, 17 runs (9 atoms, 320 k-points): from 11 s (bands at 164 k-points) to 41 s (bands at 1,277 k-points) on 16 vCPUs, summing to 6.0 min.", "BoltzTraP2, band interpolation and Boltzmann transport, 4 runs (9 atoms, 7 bands): from 10 s (164 irreducible k-points) to 59 s (2,938 irreducible k-points) on 4 vCPUs (AMD EPYC), summing to 94 s.", "BoltzTraP2, band interpolation and Boltzmann transport (9 atoms, 7 bands, 8,938 irreducible k-points): 4.5 min on 32 vCPUs (AMD EPYC).", "Together these used 4.1 vCPU-hours."]}}